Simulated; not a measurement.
{"formula": "Cs3B6H12Se4Br", "space_group": "P6_3mc", "property": "point defect", "of": {"defect": "H vacancy", "site": ["H", "6c", 0.4338, 0.5662, 0.8046]}, "method": {"name": "HSE06 supercell at one k-point, with the atoms held where r²SCAN left them after a search in PBEsol, and corrected for its size", "program": "VASP 6.6.1, with our DFT code for the band gap and the permittivities, and pydefect 0.10.1 for the correction", "known_error": "Seven anion vacancies' levels were 0.5 eV from measured ones on average."}, "notes": ["The remaining notes are on the crystal's structure and ground state.", "The gap in r²SCAN is typically 20 to 30% too narrow, by our tests."], "caution": "Some of these results are doubtful; see the notes after them.", "values": {"host_band_gap_eV": 5.62, "stable_charges": [1, 0, -1], "transition_levels": [{"charges": "+1/0", "above_valence_band_eV": 2.28, "below_conduction_band_eV": 3.34}, {"charges": "0/-1", "above_valence_band_eV": 4.16, "below_conduction_band_eV": 1.46}]}, "structure": {"cell": {"a": 10.721, "c": 8.887}, "sites": [["Cs", "6c", 0.1558, 0.8442, 0], ["B", "6c", 0.2308, 0.7692, 0.3657], ["B", "6c", 0.4363, 0.5637, 0.6689], ["H", "6c", 0.4338, 0.5662, 0.8046], ["H", "6c", 0.4963, 0.5037, 0.6174], ["H", "12d", 0.1076, 0.4044, 0.3236], ["Se", "2b", "1/3", "2/3", 0.2765], ["Se", "6c", 0.2258, 0.7742, 0.5969], ["Br", "2a", 0, 0, 0.254]], "relaxed_in": "r²SCAN", "starting_structure": "a calculated one from the Materials Project"}, "ground_state": {"method": "r²SCAN", "program": "our DFT code", "energy_above_hull_meV_per_atom": 0, "magnetic_order": "none"}, "notes_on_the_results": {"notes": ["Charges from +1 to −1 were calculated, in a supercell of 104 atoms whose images lie 10.7 Å apart. There, at one mean-value k-point, away from Γ, VASP relaxed seven defect structures with PBEsol, and then, with r²SCAN, the best at each charge that the defect held. A relaxation stops, often at its first step in the second functional, once it is predicted to gain under 4 meV more in the first or 8 meV in the second, and that gain is counted. One that runs out of steps may have up to 50 meV left. The size correction (after Kumagai and Oba) uses a static permittivity of 5.4 to 5.9 by axis. Of three sites it is on the one that is lowest at a charge of +1, by 0.02 and 0.03 eV in PBEsol. Its other charges were started only there, and on another site its levels may differ.", "VASP then ran HSE06 on three of the defect's structures and on the perfect cell, with the atoms held. Those are the states that were stable in r²SCAN or might become so, and the hybrid hasn't tested any other charge. The valence-band top is the perfect cell's highest level, moved by r²SCAN's step from its k-point to the true top, and the gap of 5.6 eV is HSE06's by our DFT code.", "As the Fermi level rises through the gap, the defect's charge goes from +1 to 0, then −1. (+1/0) lies 2.28 eV above the valence-band top and 3.34 eV below the conduction-band bottom. (0/−1) lies 4.16 eV above the valence-band top and 1.46 eV below the conduction-band bottom.", "Counting from the valence-band top, the study from r²SCAN's energies, in the same gap, has (+1/0) at 2.13 eV; (0/−1) at 4.16 eV.", "At a charge of +1, its nearest B (at first 1.21 Å away) moves about 0.65 Å outwards. At a charge of 0, with one unpaired electron and 78% of the atoms' spin on one B, its nearest B (at first 1.21 Å away) moves about 0.05 Å outwards. At a charge of −1, its nearest B (at first 1.21 Å away) moves about 0.3 Å inwards.", "HSE06 often makes so wide a gap too narrow, by a few tenths of an eV or, in the widest, by over 2 eV, so levels may lie further from one edge or both than is given, and one just inside the true gap may be missed."]}, "run_times": {"this_property": ["Our DFT code, r²SCAN single point (52 atoms, 3×3×3 k-mesh): 54 s on 4 vCPUs (Intel Xeon).", "Our DFT code, HSE06 single point with band energies (52 atoms, 12 k-points, bands at 2 k-points): 2.2 min on 32 vCPUs (AMD EPYC).", "Our DFT code, r²SCAN single point with band energies (52 atoms, 36 k-points, bands at 4 k-points): 12 s on 16 vCPUs (AMD EPYC).", "Our DFT code, r²SCAN DFPT Γ-point phonons, permittivity and Born charges with their ground state (52 atoms, 3×3×3 k-mesh, further k-points of its own for the field's response): 4.3 min on 16 vCPUs (Intel Xeon).", "pydefect, finite-size charge corrections, 8 runs: 2 to 3 s each on 4 vCPUs (AMD EPYC), summing to 19 s.", "Its runs, timed or not, include those on the perfect crystal, and the semilocal search for the defect's structures."]}}